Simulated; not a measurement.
{"formula": "MgMo6S8", "space_group": "R-3", "property": "band gap", "method": {"name": "HSE06, without phonons or spin–orbit coupling", "program": "dft", "known_error": "In our tests HSE06 closed several narrow gaps, of up to 0.3 eV, and an optical one of 0.75 eV. A zero can also be false where the real crystal has a lower symmetry."}, "notes": ["The calculation keeps the crystal's symmetry, so it could miss a gap that needs orbitals or charges to order, or atoms to pair."], "values": {"band_gap_eV": 0.0}, "measured": ["Measured: band gap 0 eV (Chevrel, a metal, no gap)."], "structure": {"cell": {"a": 9.354, "c": 10.824}, "sites": [["Mg", "3a", 0, 0, 0], ["Mo", "18f", 0.0171, 0.1723, 0.3969], ["S", "6c", 0, 0, 0.2237], ["S", "18f", 0.011, 0.3834, 0.2532]], "relaxed_in": "r²SCAN", "starting_structure": "a guess, made by putting other elements into another crystal's structure, and relaxing or resizing it with learned potentials"}, "ground_state": {"method": "r²SCAN", "program": "dft", "energy_above_hull_meV_per_atom": 31, "band_gap_eV": 0.0, "magnetic_order": "none"}, "notes_on_the_results": {"notes": ["The remaining notes are on the crystal's structure and ground state.", "Another structure of this formula, one from the Materials Project in space group P-1, lies 23 meV per atom below the crystal.", "The ground state's Fermi level lies about 0.4 eV below a gap of about 1.1 eV, with 2 holes between them for every 15 atoms."]}, "run_times": {"this_property": ["HSE06 single point with band energies (15 atoms, 54 k-points, bands at 4 k-points): 36 s on 16 vCPUs (AMD EPYC).", "HSE06 single point (15 atoms, 54 k-points): 12 s on 16 vCPUs (AMD EPYC).", "Together these used 13 vCPU-minutes."]}}